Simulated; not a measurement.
{"formula": "PbZrO3", "space_group": "Pbam", "property": "elastic stiffness", "method": {"name": "r²SCAN, from the stresses under strains of about 1% with the atoms relaxed, at 0 K", "program": "dft", "known_error": "In our tests of r²SCAN on semiconductors and insulators without moments, the bulk modulus was typically 6% from the measured one (167 crystals), and the shear modulus 4%, mostly too high (57)."}, "notes": ["The constants are the independent ones, in Voigt's notation, with x along a and y in the plane of a and b.", "The first three moduli are a polycrystal's, as Hill's means of Reuss's and Voigt's bounds, and they give the sound speeds and the Debye temperature. The hydrostatic bulk modulus is a single crystal's, in the limit of zero pressure. The minimum conductivity is Cahill's estimate of what vibrations alone would carry in the same solid fully disordered, at high temperature, and isn't the crystal's.", "An elastically stable crystal can still have unstable vibrations.", "The values leave out spin–orbit coupling.", "The remaining notes are on the crystal's structure and ground state.", "The gap in r²SCAN is typically 20 to 30% too narrow, by our tests.", "With spin–orbit coupling a gap in r²SCAN is usually too narrow, so it needn't be nearer the real one than the gap without."], "caution": "The crystal's structure or ground state is in some doubt; see the notes after the results.", "values": {"bulk_modulus_GPa": 125, "shear_modulus_GPa": 69.5, "young_modulus_GPa": 176, "poisson_ratio": 0.27, "elastically_stable": true, "elastic_constants_GPa": {"C11": 178, "C12": 79.1, "C13": 64.2, "C22": 257, "C23": 96.9, "C33": 235, "C44": 71.4, "C55": 62.6, "C66": 72.7}, "density_g_per_cm3": 8.0, "hydrostatic_bulk_modulus_GPa": 122, "bulk_modulus_bounds_GPa": [122, 128], "shear_modulus_bounds_GPa": [69.1, 69.9], "universal_anisotropy_index": 0.11, "bulk_over_shear_modulus": 1.8, "young_moduli_along_x_y_z_GPa": [147, 200, 190], "linear_compressibilities_along_x_y_z_per_TPa": [3.97, 1.74, 2.46], "longitudinal_sound_speed_km_per_s": 5.22, "transverse_sound_speed_km_per_s": 2.95, "mean_sound_speed_km_per_s": 3.28, "debye_temperature_K": 401, "minimum_lattice_thermal_conductivity_W_per_m_K": 1.0}, "measured": ["Measured: bulk modulus 154 GPa (orthorhombic (I), Birch-Murnaghan fit with K' fixed at 4, high-pressure X-ray diffraction).", "Measured: bulk modulus 154 GPa (orthorhombic (I), K0' fixed at 4, Birch-Murnaghan fit, X-ray diffraction).", "Measured: density 8.3 g/cm³."], "structure": {"cell": {"a": 5.915, "b": 11.827, "c": 8.219}, "sites": [["Pb", "4g", 0.2032, 0.1298, 0], ["Pb", "4h", 0.1942, 0.1237, 0.5], ["Zr", "8i", 0.2398, 0.376, 0.2504], ["O", "4e", 0, 0, 0.2966], ["O", "4f", 0, 0.5, 0.2691], ["O", "4g", 0.1987, 0.9036, 0], ["O", "4h", 0.2235, 0.8446, 0.5], ["O", "8i", 0.0326, 0.2383, 0.2201]], "relaxed_in": "r²SCAN", "starting_structure": "a measured one from the Crystallography Open Database"}, "ground_state": {"method": "r²SCAN", "program": "dft", "energy_above_hull_meV_per_atom": 34, "magnetic_order": "none"}, "notes_on_the_results": {"notes": ["The remaining notes are on the crystal's structure and ground state.", "The ground state's band edges weren't searched for again with spin–orbit coupling, so its gap with that may be too wide."]}, "run_times": {"this_property": ["r²SCAN relaxation in a fixed cell for the elastic constants, 7 runs (40 atoms, 36 k-points): from 98 s (6 steps) to 2.9 min (8 steps) on 16 vCPUs, summing to 16 min."]}}